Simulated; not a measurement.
{"title": "HF breaking the Ge–Ge back bond of (*Ge)₂(*GeH)GeF, with NH₃ as the proton's relay, on Ge(100)-(2×1), with one H on each dimer atom", "sort": "cleavage of a back bond", "process": "chemical etching, by neutral molecules or atoms in a vacuum, with no ions, light or solvent", "equation": "(*Ge)₂(*GeH)GeF + HF(g) + NH₃(g) → (*Ge)(*GeH)GeF₂ + *GeH + NH₃(g)", "notation": "A star marks an atom that is bound to the rest of the solid, a dot a dangling bond, and (g) one molecule or atom in the gas.", "surface": "Ge(100)-(2×1), with one H on each dimer atom. On the reacting Ge atom, F took the place of H.", "molecules": ["HF, hydrogen fluoride", "NH₃, ammonia"], "series": [{"series": "A molecule breaks one of a surface atom's bonds (the etchant: HF; the surface: Ge(100)-(2×1), with one H on each dimer atom; the site: 1; the bond: to *Ge (a back bond); the atom's end groups: F; the atom's bonds to the solid: 3)", "what_changes": "the proton's relay", "here": "NH₃"}, {"series": "A molecule breaks one of a surface atom's bonds (the etchant: HF; the proton's relay: NH₃; the surface: Ge(100)-(2×1), with one H on each dimer atom; the site: 1; the atom's end groups: F; the atom's bonds to the solid: 3; the kind of bond: one to the solid)", "what_changes": "the bond", "here": "to *Ge (a back bond)"}, {"series": "A molecule breaks one of a surface atom's bonds (the etchant: HF; the proton's relay: NH₃; the atom's end groups: F; the atom's bonds to the solid: 3; the kind of bond: one to the solid)", "what_changes": "the surface and its site, and where an atom has unlike bonds the one that breaks", "here": "Ge(100)-(2×1), with one H on each dimer atom; site 1; (*Ge)₂(*GeH)GeF; bond to *Ge (a back bond)"}, {"series": "A molecule breaks one of a surface atom's bonds (the etchant: HF; the proton's relay: NH₃; the surface: Ge(100)-(2×1), with one H on each dimer atom; the site: 1; the atom's end groups at first: F; the kind of bond: one to the solid; the earlier steps' gas: HF)", "what_changes": "the number of earlier steps on that atom, and where an atom has unlike bonds the one that breaks", "here": "0, (*Ge)₂(*GeH)GeF, bond to *Ge (a back bond)"}], "method": {"slab": "The slab was cut from the bulk crystal, with 7 atomic layers and an H-capped back. The lowest 2 layers and their H are held. For this record DFT relaxed all but the 32 held atoms of the slab's 80 (Ge₅₆H₂₃F), in a periodic cell of 11.31 by 11.31 Å at 90° (1.28 nm²) that is 27.5 Å high. The cell's sides and the held atoms' places were set beforehand, with our DFT code, another plane-wave PAW code.", "dft": "Plane-wave PAW DFT in VASP 6.6.1, with a cutoff of 500 eV, a 2×2 mesh of k-points shifted from Γ by 0.5 and 0.5 of a step, Gaussian smearing of 0.01 eV and a dipole correction. Each gas is one molecule in a box, at the same cutoff. The PAW datasets are VASP's F_GW_new, Ge_GW, Ge_d, H_GW and N_GW_new, whose projectors are applied in real space on slabs. Of an element's two, the one with the d shell as valence is for its atoms in the bonds that the search named, those that leave, those bound to N, O or F before the step, and a gas's. Structures were converged on r²SCAN+rVV10's own forces, to 0.045 eV/Å unless a doubt says otherwise, by our optimiser, in which a learned potential only chooses the next point. Each energy is then a single point from a fresh start, with its total moment held at a whole number. Where a closed shell on a slab had orbitals that polarise easily, or a narrow gap, a start with opposed moments was tried too, and a triplet if that won, if the gap was narrow or, in r²SCAN+rVV10, if one atom had filled and empty levels close together. A molecule with a small gap was tried at other total moments. Other methods began from r²SCAN+rVV10's moments, and on a slab kept an open shell's total. The lowest state is given, and that search can miss a lower one. The values in HSE06-D3(BJ), rev-vdW-DF2 and RPBE are such single points on r²SCAN+rVV10's structures, and not those methods' own minima or saddles. RPBE has no dispersion term, so can put a state that dispersion binds, as it does a large adsorbed molecule, far too high. Short launches in RPBE start each run, seed its spins, and print the charges of r²SCAN+rVV10's orbitals, which they then hold still. Their energies and forces, of which VASP can warn, aren't used. HSE06's exact exchange is on VASP's coarser grid (PRECFOCK = Fast), which by an estimate puts about 1% of such cases off by 0.02 to 0.05 eV, or over 10% of a small value.", "search": "Paths were searched with the potential PET-MAD (PET-MAD-S 1.6, learned from r²SCAN without spin), with D3(BJ) added. From 2 choices of reacting atoms it relaxed 167 poses with the bonds half made, tried to climb from 17 of them to saddles, and drove the bonds from 16 other starts, and found 15 paths, repeats included. 5 of the lowest paths were then tried in DFT. The record gives one that runs downhill from the gas if there is one, and otherwise the lowest, preferring those without side reactions. Each saddle has a negative curvature in DFT, and was followed down on both sides. A lower path, or another reaction altogether, may exist. Any barrier between the gas and the path's start wasn't searched for in DFT. Beside those counts, a second search from 33 new starts, with another learned potential, offered DFT two further paths. The path that is given came from it. The lowest product was also sought by a second search, from new starts.", "clusters": "A value “on a cluster” is the slab's in HSE06-D3(BJ), plus the named method's less HSE06-D3(BJ)'s on H19F2Ge9N, which is cut from each structure around the reacting atoms, with H on its 12 cut bonds. A gas is its own cluster. Those runs are PySCF's, all-electron and scalar-relativistic (X2C), with density fitting and no counterpoise correction. The functionals are in x2c-TZVPPall with added diffuse functions, and the VV10 and rVV10 terms are evaluated on densities that were converged without them. Whatever the cluster leaves out, such as most of a molecule's binding by dispersion, stays the hybrid's. In six steps of deposition, ωB97M-V's values on a cluster lay a mean 0.07 eV (6%) from its values on the whole slab in our DFT code, mostly binding more, and 0.19 eV (25%) for one adsorption.", "zero_point_terms": "They are harmonic, from the vibrations of 16 atoms at and around the reacting bonds, with all the others held. DFT's are from central differences of 0.03 Å, which soften the turning of an X–H, so that a free H₂'s or HF's reads up to about 200i cm⁻¹. "}, "known_errors": ["Where 17 saddles from the same search were set against experiments, mostly for small molecules on silicon and metals, r²SCAN+rVV10's energy from the gas was off by 0.38 eV on average (70% of their mean size), and too low in 16. Against seven measured activation energies of eliminations from silanes, halodisilanes and germanes in the gas, r²SCAN+rVV10 with zero-point terms was off by 0.18 eV on average (8%), and missed our mark on the changes between like reactions (0.28 eV off, or about 100% of their mean size). On those molecules ωB97M-V (7%) and CCSD(T) (5%) met our marks. The highest step of one atom's removal didn't predict the measured activation energies of eight whole etches of Si and SiO₂, and missed our mark. Three of those, all by halogens or their atoms, had a stage for which no path to a stable product was found, and the other five were off by 0.8 eV on average (about 80%). These checks, and any counts of repeated searches, are from calculations in our DFT code, another code. The quickest 26 of 28 steps that were searched afresh in both codes had the same sort of outcome, though in one a search found only a part of the path. Their r²SCAN+rVV10 barriers and other energies differed by a mean 0.018 eV (under 2%), and by at most 0.05 eV but for two reaction energies (0.13 and 0.28 eV), whose searches probably found different products. The other 2 weren't compared.", "In a random 44 steps with a whole barrier, a harder search from another seed moved that by a mean 0.04 eV (3%), and lowered no highest saddle by over 0.05 eV, but in two it found only a barrier 0.3 or 0.5 eV (5 or 48%) higher. Of eight with a partial or stray path, it lowered one by 1.05 eV (75% of those barriers' mean). Of 11 with no barrier, it gave a saddle in one. ", "Energies are electronic ones, extrapolated to no smearing, with no zero-point, thermal or entropy terms and no spin–orbit coupling. They hold for this slab and coverage, and the slab's size wasn't varied for this case."], "doubts": ["Some of these results are doubtful; see the notes after them."], "reacting_bonds": {"mechanism_searched": "The reacting Ge atom gains F, and the Ge atom from which it parts gains H. The proton goes by way of NH₃, which takes it and gives up one of its own.", "site_and_mechanism": "by a relay", "bonds_to_form": ["Ge49–F81", "N83–H82", "Ge41–H84"], "bonds_to_break": ["F81–H82", "N83–H84", "Ge49–Ge41"]}, "outcome": "One saddle was found on the path.", "values": [{"quantity": "barrier, for a later part of the step", "definition": "The energy of the saddle less that of the adsorbed complex. The path itself starts 0.66 eV above the latter, and no barrier between those two was calculated.", "eV": {"r²SCAN+rVV10": 1.48, "HSE06-D3(BJ)": 1.65, "rev-vdW-DF2": 1.45, "RPBE": 1.51, "ωB97M-V on a cluster": 1.63}, "agreement": "The slab's 3 methods with dispersion span 0.20 eV, or 14% of r²SCAN+rVV10's value.", "zero_point_term_to_add_eV": {"r²SCAN+rVV10": -0.12}}, {"quantity": "saddle's energy from the gas, for a later part of the step", "definition": "The energy of the saddle less that of the reactants apart. It's negative where the saddle lies below the gas's level.", "eV": {"r²SCAN+rVV10": 0.22, "HSE06-D3(BJ)": 0.52, "rev-vdW-DF2": 0.26, "RPBE": 1.14, "ωB97M-V on a cluster": 0.55}, "agreement": "The slab's 3 methods with dispersion agree on the sign, and span 0.30 eV, or 136% of r²SCAN+rVV10's value. RPBE, without dispersion, has the same sign as r²SCAN+rVV10.", "zero_point_term_to_add_eV": {"r²SCAN+rVV10": 0.03}}, {"quantity": "reverse barrier, for a part of the step", "definition": "The energy of the saddle less that of the path's end.", "eV": {"r²SCAN+rVV10": 0.57, "HSE06-D3(BJ)": 0.65, "rev-vdW-DF2": 0.49, "RPBE": 0.58, "ωB97M-V on a cluster": 0.82}, "agreement": "The slab's 3 methods with dispersion span 0.16 eV, or 28% of r²SCAN+rVV10's value.", "zero_point_term_to_add_eV": {"r²SCAN+rVV10": -0.02}}, {"quantity": "adsorption energy", "definition": "The energy of the adsorbed complex less that of the reactants apart. It's negative where the gas binds, before it reacts. Only places near the reacting sites were searched.", "eV": {"r²SCAN+rVV10": -1.27, "HSE06-D3(BJ)": -1.12, "rev-vdW-DF2": -1.19, "RPBE": -0.37, "ωB97M-V on a cluster": -1.08}, "agreement": "The slab's 3 methods with dispersion agree on the sign, and span 0.15 eV, or 12% of r²SCAN+rVV10's value. RPBE, without dispersion, has the same sign as r²SCAN+rVV10.", "zero_point_term_to_add_eV": {"r²SCAN+rVV10": 0.15}}, {"quantity": "reaction energy", "definition": "The energy of the products apart less that of the reactants apart. It's negative where the step releases energy. The surface after was relaxed from this path's end, and may not be in its lowest form.", "eV": {"r²SCAN+rVV10": -0.01, "HSE06-D3(BJ)": 0.21, "rev-vdW-DF2": 0.09, "RPBE": 0.41, "ωB97M-V on a cluster": 0.08}, "agreement": "The slab's 3 methods with dispersion lie on both sides of zero, and span 0.22 eV.", "zero_point_term_to_add_eV": {"r²SCAN+rVV10": 0.0}}, {"quantity": "reaction energy before anything leaves", "definition": "The energy of the path's end less that of the reactants apart.", "eV": {"r²SCAN+rVV10": -0.36, "HSE06-D3(BJ)": -0.12, "rev-vdW-DF2": -0.23, "RPBE": 0.55, "ωB97M-V on a cluster": -0.27}, "agreement": "The slab's 3 methods with dispersion agree on the sign, and span 0.24 eV, or 67% of r²SCAN+rVV10's value. RPBE, without dispersion, has the opposite sign to r²SCAN+rVV10.", "zero_point_term_to_add_eV": {"r²SCAN+rVV10": 0.05}}, {"quantity": "desorption energy of what leaves", "definition": "The energy of the products apart less that of the path's end. It includes the surface's relaxation afterwards, and no barrier to it was searched for.", "eV": {"r²SCAN+rVV10": 0.35, "HSE06-D3(BJ)": 0.33, "rev-vdW-DF2": 0.31, "RPBE": -0.14, "ωB97M-V on a cluster": 0.35}, "agreement": "The slab's 3 methods with dispersion agree on the sign, and span 0.04 eV, or 11% of r²SCAN+rVV10's value. RPBE, without dispersion, has the opposite sign to r²SCAN+rVV10.", "zero_point_term_to_add_eV": {"r²SCAN+rVV10": -0.05}}], "notes": ["A separate search over sites and conformers found no product of this equation alone that lies more than 0.05 eV below this path's.", "No rate is given, since the barrier or the vibrations that were calculated don't support one."], "states": {"about": "All of these are r²SCAN+rVV10's, unless a key names another method. An atom's number is its place in the cell, and a bonded neighbour is any atom within about 1.3 times the sum of the covalent radii, which at a saddle can be a mere contact. Energies count from the surface before the step, with any arriving gas far away. An imaginary wavenumber is from DFT's curvature along a direction that the optimiser's model gave, so its size is roughly a lower limit. Stiff vibrations are the harmonic ones above 1300 cm⁻¹, of the atoms around the reacting bonds alone. A slab's gap and edges are those of the whole thin slab at its k-points, surface states and underside included, so they aren't the material's own. Those points omit Γ, so they can overstate even the slab's gap, and serve only to compare states. Where a molecule has no bound empty level, its LUMO is a state of its box. The dipole is the whole cell's, and is positive where its positive end is on top. Bader's charges are left out where their basins were doubtful, and on a slab with covalent bonds between like atoms, where their signs can mislead. Hirshfeld's are on another scale, and are usually several times smaller. ", "in_order": [{"state": "the surface before the step", "is": "a minimum", "lengths_Å": {"Ge49–Ge41": 2.45}, "stiff_vibrations_per_cm": [2088, 2090], "bonded_neighbours_Å": {"Ge41": "Ge56 2.45, Ge49 2.45, Ge36 2.45, Ge33 2.48", "Ge49": "F80 1.77, Ge41 2.45, Ge42 2.45, Ge52 2.51"}, "hirshfeld_charges_e": {"Ge41": -0.01, "Ge49": 0.18}, "gap_eV": {"r²SCAN+rVV10": 1.39, "HSE06-D3(BJ)": 1.75}, "band_edges_from_the_vacuum_eV": {"r²SCAN+rVV10": {"highest_filled": -5.22, "lowest_empty": -3.83}, "HSE06-D3(BJ)": {"highest_filled": -5.42, "lowest_empty": -3.67}}, "dipole_e_Å": -0.24}, {"state": "the first arriving gas", "is": "a molecule of HF", "lengths_Å": {"F81–H82": 0.92}, "stiff_vibrations_per_cm": [4055], "bonded_neighbours_Å": {"F81": "H82 0.92", "H82": "F81 0.92"}, "hirshfeld_charges_e": {"F81": -0.22, "H82": 0.22}, "homo_lumo_gap_eV": {"r²SCAN+rVV10": 9.72, "HSE06-D3(BJ)": 10.73}}, {"state": "the second arriving gas", "is": "a molecule of NH₃", "lengths_Å": {"N83–H84": 1.01}, "stiff_vibrations_per_cm": [1663, 1665, 3449, 3570, 3574], "bonded_neighbours_Å": {"N83": "H85 1.01, H84 1.01, H86 1.01", "H84": "N83 1.01"}, "hirshfeld_charges_e": {"N83": -0.3, "H84": 0.1}, "homo_lumo_gap_eV": {"r²SCAN+rVV10": 6.21, "HSE06-D3(BJ)": 6.75}}, {"state": "the adsorbed complex", "is": "a minimum off the path, the lowest that was found with the gas whole, which may lie at another site", "energy_eV": -1.27, "lengths_Å": {"N83–H82": 1.4, "F81–H82": 1.06, "N83–H84": 1.01, "H85–F80": 1.89, "F81–Ge53": 2.82}, "bonded_neighbours_Å": {"Ge53": "H76 1.54, Ge45 2.45, Ge46 2.45, Ge50 2.50", "F80": "Ge49 1.80", "F81": "H82 1.06", "H82": "F81 1.06", "N83": "H84 1.01, H86 1.02, H85 1.02", "H84": "N83 1.01", "H85": "N83 1.02"}, "hirshfeld_charges_e": {"Ge53": 0.07, "F80": -0.24, "F81": -0.23, "H82": 0.09, "N83": -0.17, "H84": 0.14, "H85": 0.1}, "gap_eV": {"r²SCAN+rVV10": 1.39, "HSE06-D3(BJ)": 1.75}, "dipole_e_Å": 0.21}, {"state": "the path's start", "is": "a minimum", "energy_eV": -0.61, "lengths_Å": {"Ge49–F81": 1.85, "N83–H82": 1.03, "Ge41–H84": 3.13, "F81–H82": 5.21, "N83–H84": 1.02, "Ge49–Ge41": 2.65}}, {"state": "the saddle", "is": "a saddle", "energy_eV": 0.22, "lengths_Å": {"Ge49–F81": 1.79, "N83–H82": 1.01, "Ge41–H84": 1.68, "F81–H82": 4.56, "N83–H84": 1.56, "Ge49–Ge41": 3.34}, "angles_deg": {"H82–F81–Ge49": 52, "Ge41–Ge49–F81": 171, "F81–H82–N83": 97, "H84–N83–H82": 112, "N83–H84–Ge41": 150, "Ge49–Ge41–H84": 56}, "imaginary_wavenumber_per_cm": 744, "stiff_vibrations_per_cm": [1321, 1607, 1624, 2055, 2087, 3428, 3563, 3577], "bonded_neighbours_Å": {"Ge41": "H84 1.68, Ge56 2.45, Ge36 2.46, Ge33 2.46", "Ge49": "F80 1.77, F81 1.79, Ge52 2.46, Ge42 2.52", "F81": "Ge49 1.79", "H82": "N83 1.01", "N83": "H85 1.01, H82 1.01, H86 1.02", "H84": "Ge41 1.68"}, "hirshfeld_charges_e": {"Ge41": -0.02, "Ge49": 0.31, "F81": -0.24, "H82": 0.12, "N83": -0.17, "H84": -0.01}, "gap_eV": {"r²SCAN+rVV10": 1.37, "HSE06-D3(BJ)": 1.73}, "dipole_e_Å": -0.1}, {"state": "the path's end", "is": "a minimum", "energy_eV": -0.36, "lengths_Å": {"Ge49–F81": 1.78, "N83–H82": 1.02, "Ge41–H84": 1.54, "F81–H82": 4.81, "N83–H84": 2.97, "Ge49–Ge41": 3.6}, "stiff_vibrations_per_cm": [1634, 1642, 2037, 2087, 2090, 3436, 3551, 3556], "bonded_neighbours_Å": {"Ge41": "H84 1.54, Ge56 2.43, Ge36 2.44, Ge33 2.44", "Ge49": "F80 1.76, F81 1.78, Ge52 2.48, Ge42 2.51", "F81": "Ge49 1.78", "H82": "N83 1.02", "N83": "H85 1.02, H82 1.02, H86 1.02", "H84": "Ge41 1.54"}, "hirshfeld_charges_e": {"Ge41": 0.06, "Ge49": 0.33, "F81": -0.24, "H82": 0.09, "N83": -0.27, "H84": -0.08}, "gap_eV": {"r²SCAN+rVV10": 1.41, "HSE06-D3(BJ)": 1.78}, "dipole_e_Å": -0.24}, {"state": "the surface after the step", "is": "a minimum", "lengths_Å": {"Ge49–F81": 1.78, "Ge41–H84": 1.54, "Ge49–Ge41": 3.6}, "stiff_vibrations_per_cm": [2047, 2094, 2104], "bonded_neighbours_Å": {"Ge41": "H84 1.54, Ge36 2.43, Ge56 2.43, Ge33 2.44", "Ge49": "F80 1.75, F81 1.78, Ge52 2.48, Ge42 2.51", "F81": "Ge49 1.78", "H84": "Ge41 1.54"}, "hirshfeld_charges_e": {"Ge41": 0.05, "Ge49": 0.33, "F81": -0.23, "H84": -0.08}, "gap_eV": {"r²SCAN+rVV10": 1.42, "HSE06-D3(BJ)": 1.78}, "band_edges_from_the_vacuum_eV": {"r²SCAN+rVV10": {"highest_filled": -5.46, "lowest_empty": -4.05}, "HSE06-D3(BJ)": {"highest_filled": -5.67, "lowest_empty": -3.89}}, "dipole_e_Å": -0.4}, {"state": "the leaving gas", "is": "a molecule of NH₃", "lengths_Å": {"N83–H82": 1.01}, "stiff_vibrations_per_cm": [1661, 1662, 3443, 3564, 3565], "bonded_neighbours_Å": {"H82": "N83 1.01", "N83": "H86 1.01, H85 1.01, H82 1.01"}, "hirshfeld_charges_e": {"H82": 0.1, "N83": -0.3}, "homo_lumo_gap_eV": {"r²SCAN+rVV10": 6.21, "HSE06-D3(BJ)": 6.76}}]}, "structures": {"about": "Positions in Å of the reacting groups and the atoms that hold them, with the vacuum along +z. The minima and saddles are r²SCAN+rVV10's. The slab is periodic in its plane, so two bonded atoms may be printed a cell apart.", "the path's start": "Ge33 2.86 5.62 12.73; Ge36 5.65 2.86 12.50; Ge41 4.43 4.25 14.12; Ge42 7.14 7.03 14.06; Ge49 6.46 5.17 15.54; Ge52 8.02 3.22 15.32; Ge56 3.38 2.32 15.24; F80 5.26 5.31 16.98; F81 7.68 5.78 16.79; H82 2.55 6.66 16.78; N83 2.76 5.67 16.98; H84 2.32 5.09 16.26; H85 3.82 5.50 16.97; H86 2.36 5.42 17.89", "the saddle": "Ge33 2.80 5.60 12.68; Ge36 5.69 2.92 12.54; Ge41 4.30 4.25 14.09; Ge42 7.18 6.99 14.14; Ge49 7.00 5.13 15.84; Ge52 8.24 3.08 15.31; Ge56 3.33 2.31 15.23; F80 5.85 4.92 17.17; F81 8.27 5.76 16.93; H82 3.84 6.86 16.84; N83 3.50 5.93 16.61; H84 4.26 5.30 15.39; H85 3.78 5.29 17.34; H86 2.49 5.97 16.52", "the path's end": "Ge33 2.76 5.66 12.68; Ge36 5.66 2.86 12.46; Ge41 4.18 4.13 13.93; Ge42 7.21 7.03 14.14; Ge49 6.99 5.23 15.88; Ge52 8.19 3.14 15.33; Ge56 3.35 2.29 15.28; F80 5.68 5.12 17.05; F81 8.20 5.82 17.05; H82 3.45 6.55 16.85; N83 2.91 5.71 16.62; H84 5.11 5.06 14.73; H85 3.44 4.95 17.03; H86 2.04 5.78 17.14"}, "notes_on_the_results": {"doubts": ["The path's start lies 0.66 eV above the adsorbed complex. No path up to it was converged, so a higher saddle may lie there.", "At the path's start F81–H82 parted already. No saddle was located for that, and one may lie higher."]}, "run_times": ["search for the step's paths with the learned potential PET-MAD and D3(BJ) (86 atoms): 3,508 s on 16 vCPUs (AMD EPYC).", "starts for a second search with the learned potential PET-MAD and D3(BJ) (86 atoms): 263 s on 8 vCPUs (AMD EPYC).", "searches for saddles and their ends with a learned potential, and not DFT (86 atoms): 175 s on one shared H100.", "single points on a second search's paths with the learned potential PET-MAD and D3(BJ) (86 atoms): 127 s on 4 vCPUs (AMD EPYC).", "search for the lowest product with the learned potential PET-MAD and D3(BJ), 2 runs (82 to 86 atoms): 181 to 247 s each on 16 vCPUs (AMD EPYC).", "first guesses at the step's saddles with the learned potential PET-MAD and D3(BJ) (82 atoms): 222 s on 16 vCPUs (AMD EPYC).", "relaxations with a learned potential, and not DFT (82 atoms): 31 s on one shared H100.", "checks of the proposed structures with the learned potential PET-MAD and D3(BJ) (82 atoms): 19 s on 8 vCPUs (AMD EPYC).", "single points of a molecule or a capped cluster in HSE06-D3(BJ), ωB97M-V, r²SCAN+rVV10, in a triple-zeta basis, in PySCF (25 atoms): 367 s on 16 vCPUs (AMD EPYC).", "single points of a molecule or a capped cluster in HSE06-D3(BJ), ωB97M-V, r²SCAN+rVV10, in a triple-zeta basis, in PySCF, 3 runs (2 to 4 atoms): 8 to 16 s each on 8 vCPUs (AMD EPYC).", "single points of a molecule or a capped cluster in HSE06-D3(BJ), ωB97M-V, r²SCAN+rVV10, in a triple-zeta basis, in PySCF, 4 runs (27 to 31 atoms): 289 to 488 s each on 32 vCPUs (AMD EPYC, Intel Xeon)."]}